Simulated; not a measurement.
{"formula": "Sr8Ag2Si", "space_group": "Cm", "property": "relaxed structure and formation energy", "method": {"name": "r²SCAN", "program": "dft", "known_error": "On alloys and other crystals with few anions or none in our tests, it missed measured formation enthalpies by 0.05 eV per atom and volumes by 1.5% on average. Its competing phases and elements may have used any of our builds. Put on one zero, their energies agreed within 0.13 meV per atom in nine of ten, but about one magnetic run in fifty ended in another state."}, "notes": ["In our tests the cohesive energies of 22 transition metals missed by 0.4 eV per atom on average, and a compound carries its elements' errors in proportion.", "The states at the Fermi level are averaged over about 0.1 eV.", "A label such as Sr1 counts that element's sites, in the structure's order."], "structure": {"cell": {"a": 9.541, "b": 14.179, "c": 7.335, "beta": 111.39}, "sites": [["Sr", "2a", 0, 0, 0], ["Sr", "2a", 0.3056, 0, 0.6272], ["Sr", "4b", 0.1394, 0.307, 0.7829], ["Sr", "4b", 0.3599, 0.3711, 0.3914], ["Sr", "4b", 0.4378, 0.1338, 0.1683], ["Ag", "4b", 0.1676, 0.1831, 0.3348], ["Si", "2a", 0.6506, 0, 0.0251]], "relaxed_in": "r²SCAN", "before_relaxation": {"source": "a calculated one from the Alexandria database", "space_group": "Cm", "cell": {"a": 9.609, "b": 14.451, "c": 7.116, "beta": 111.46}, "sites": [["Sr", "2a", 0, 0, 0], ["Sr", "2a", 0.3058, 0, 0.6303], ["Sr", "4b", 0.1457, 0.3026, 0.8027], ["Sr", "4b", 0.363, 0.3718, 0.4005], ["Sr", "4b", 0.4423, 0.1307, 0.1853], ["Ag", "4b", 0.1641, 0.1852, 0.3272], ["Si", "2a", 0.6516, 0, 0.0273]]}}, "values": {"formation_energy_eV_per_atom": null, "cohesive_energy_eV_per_atom": 2.39, "band_gap_eV": 0.0, "states_at_fermi_level_per_eV_per_atom": 0.52, "unenhanced_sommerfeld_coefficient_mJ_per_K2_per_mol_of_atoms": 1.23, "density_g_per_cm3": 3.4, "volume_Å3_per_atom": 42.0, "magnetic_order": "antiferromagnetic", "kind_of_order_is_decided_in_this_method": true, "net_moment_μB_per_formula_unit": 0.0, "dimensions_of_bonding": 3, "is_polar": true, "nearest_neighbours_Å": {"Sr–Ag": 3.18, "Sr–Si": 3.22}, "neighbours": {"Sr1 and Sr5": "1 Si at 3.22 to 3.41 Å, 2 Ag at 3.30 to 3.53 Å and 9 Sr at 3.75 to 4.55 Å", "Sr2": "2 Ag at 3.32 Å, 1 Si at 3.51 Å and 4 Sr (2 at 4.04 and 2 at 4.16 Å)", "Sr3": "1 Si at 3.24 Å, 1 Ag at 3.82 Å and 8 Sr at 4.02 to 4.29 Å", "Sr4": "2 Ag at 3.18 and 3.21 Å, 1 Si at 3.26 Å and 5 Sr at 3.66 to 4.02 Å", "Ag": "7 Sr at 3.18 to 3.82 Å", "Si": "8 Sr at 3.22 to 3.51 Å [square antiprism]"}, "energy_above_hull_meV_per_atom": null}, "notes_on_the_results": {"notes": ["A learned potential took the first steps in at least one of the crystal's relaxations, and DFT finished the one that gave this structure. No distortion of lower symmetry was looked for, except any that an order of spins or orbitals brings, so the crystal may be unstable against one.", "The energy above the hull has no value, since the competing phases weren't searched for spins that no one atom holds, which could lower them too. Nor were the elements, so the formation energy, which such spins could change by much of its size, has no value either.", "The spin density's absolute value adds up to 2.98 μB per formula unit, and the moments within atomic spheres, without their signs, to 0.17. Before it's relaxed, this state lies 8.4 meV per atom below the one without spin. DFT often gives a metal weak moments that the real one lacks, so this one's may not be real.", "The lowest ferrimagnetic state lies 1.7 meV per atom above this one, with the full k-points and before either is relaxed.", "In a separate calculation of its elastic constants, without spin, a strained cell relaxed to 5 meV per atom below this state, so the crystal would distort."]}, "run_times": {"relaxation_and_ground_state": ["The learned potential PET-MAD, first guess at the structure, which DFT may not use (11 atoms): 10 s on 4 vCPUs (AMD EPYC).", "r²SCAN single point, 3 runs (11 atoms): from 38 s (80 k-points, light settings) to 2.1 min (24 k-points, spin-polarised) on 4 vCPUs (Intel Xeon), summing to 4.5 min.", "r²SCAN single point (11 atoms, 80 k-points, spin-polarised, light settings): 56 s on 16 vCPUs (Intel Xeon).", "r²SCAN relaxation, 3 runs (11 atoms): from 18 s (36 k-points, 5 steps) to 50 s (96 k-points, 6 steps) on 16 vCPUs, summing to 89 s.", "r²SCAN single point, 19 runs: from 20 s (11 atoms, 40 k-points, light settings) to 18 min (11 atoms, 240 k-points, spin-polarised) on 4 vCPUs (Intel Xeon), summing to 97 min.", "r²SCAN single point, 2 runs (22 atoms, 120 k-points, spin-polarised): 5.3 to 6.4 min each on 16 vCPUs (Intel Xeon).", "r²SCAN relaxation (22 atoms, 120 k-points, spin-polarised, 5 steps): 9.7 min on 16 vCPUs (Intel Xeon).", "r²SCAN single point with band energies (22 atoms, 120 k-points, bands at 112 k-points, spin-polarised): 6.8 min on 16 vCPUs (Intel Xeon).", "Together these used 15 vCPU-hours."]}}